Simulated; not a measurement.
{"formula": "SrPbO3", "space_group": "Pnma", "property": "relaxed structure and ground state", "method": {"name": "PBE", "program": "VASP 6.6.1", "in_general": "The crystal is relaxed with density functional theory in VASP, a plane-wave PAW code, using PBE, a GGA functional, with spin. DFT starts from a learned potential's guess (PET-MAD or PET-OMat) where that lies near the starting structure, and from the starting structure too where the guess goes far. A few collinear magnetic orders are tried wherever a moment survives, and the relaxation keeps the starting symmetry unless such an order lowers it. All this is at 0 K, for perfectly ordered crystals, without zero-point energy, spin–orbit coupling, a Hubbard U or long-range dispersion forces. VASP gives the energies, forces and stresses, and our own optimiser moves the atoms and the cell, with the stress corrected for the finite cutoff."}, "structure": {"cell": {"a": 6.107, "b": 8.47, "c": 5.95}, "sites": [["Sr", "4c", 0.0513, 0.25, 0.4862], ["Pb", "4a", 0, 0, 0], ["O", "4c", 0.4579, 0.25, 0.6034], ["O", "8d", 0.2033, 0.5547, 0.6998]], "relaxed_in": "PBE", "starting_structure": "a measured one from the Crystallography Open Database", "before_relaxation": {"space_group": "Pnma", "cell": {"a": 5.964, "b": 8.32, "c": 5.86}, "sites": [["Sr", "4c", 0.0453, 0.25, 0.4879], ["Pb", "4a", 0, 0, 0], ["O", "4c", 0.4654, 0.25, 0.6129], ["O", "8d", 0.204, 0.553, 0.7046]]}}, "values": {"volume_Å3_per_atom": 15.39, "density_g_per_cm3": 7.4, "formation_energy_eV_per_atom": -1.702, "band_gap_eV": 0.78, "least_direct_gap_eV": 0.83, "magnetic_order": "none"}, "measured": ["Measured at an unlisted temperature: a = 5.964 Å, b = 8.320 Å and c = 5.860 Å (Zeitschrift für Naturforschung B 30, 277, 1975; COD 2002889). The relaxed volume is 5.8% larger. In the measured cell, the relaxed fractional coordinates put every atom within 0.08 Å of its measured place."], "notes_on_the_results": {"notes": ["Relaxed SrPbO₃: space group Pnma, 20 atoms in the primitive cell, 15.39 Å³ per atom, 7.40 g/cm³", "Neighbours: Sr has 8 O at 2.51 to 3.02 Å [1 more O at 3.55 Å]. Pb has 6 O at 2.22 Å [PbO₆ octahedron]. O1 has 2 Pb at 2.22 Å (145° apart) and 2 Sr at 2.51 and 2.58 Å. O2 has 2 Pb at 2.22 Å (148° apart) and 3 Sr (1 at 2.53, 1 at 2.81 and 1 at 3.02 Å). The shortest Sr–Pb distance is 3.46 Å.", "Formation energy: −1.702 eV per atom, from fcc Sr (space group Fm-3m), fcc Pb (space group Fm-3m) and O₂ molecules.", "Magnetism: no moments survive from a start with parallel spins.", "Band gap (PBE): 0.78 eV, indirect, from the zone-boundary point k = (0.5, 0, 0.5) to Γ. The least direct gap is 0.83 eV, at Γ. Here k is in the reciprocal axes of the conventional cell."]}, "run_times": {"this_calculation": ["VASP, PBE single point, 2 runs (20 atoms): 50 s (3×3×3 k-mesh, spin-polarised, light settings) and 2.0 min (72 k-points) on 32 vCPUs (AMD EPYC).", "The learned potential PET-OMat, finite-difference Hessian to precondition DFT's relaxation (20 atoms): 12 s on 4 vCPUs (AMD EPYC).", "VASP, PBE relaxation (20 atoms, 36 k-points, 3 steps): 1.8 min on 32 vCPUs (AMD EPYC).", "VASP, PBE single point with band energies (20 atoms, 72 k-points, bands at 130 k-points): 6.8 min on 32 vCPUs (AMD EPYC).", "Together these used 6.1 vCPU-hours."]}}